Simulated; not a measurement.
{"formula": "AgInAl4Se8", "space_group": "C2", "property": "Bader charges", "method": {"name": "r²SCAN+rVV10, with Bader's analysis of the density", "program": "our DFT code", "known_error": "In our tests on over 100 crystals, our DFT code's and VASP's mean charges of an element differed by 0.01 e in the median, and by about 0.3 e at most, in perchlorates, where our DFT code's match a calculation with all the electrons."}, "notes": ["Sites are numbered by element in the order of the structure's list, and are given only where an element's atoms differ by 0.05 e or more.", "A Bader charge is not an oxidation state: in a salt it's usually smaller, and in an alloy it also counts how the atoms share the space.", "Our own script averages the atoms' charges, and gives any maximum of the density on a bond between two like atoms of a non-metal or metalloid to those atoms.", "The remaining notes are on the crystal's structure and ground state.", "r²SCAN+rVV10 puts Cu's and Ag's filled d levels too high, so such a compound's gap is typically 0.6 to 1.1 eV too narrow, and can close."], "structure": {"cell": {"a": 8.102, "b": 10.757, "c": 8.107, "beta": 90.42}, "sites": [["Ag", "2a", 0, 0, 0], ["In", "2b", 0, 0.5121, 0.5], ["Al", "2a", 0, 0.5201, 0], ["Al", "2b", 0, 0.9911, 0.5], ["Al", "4c", 0.2419, 0.7567, 0.243], ["Se", "4c", -0.0013, 0.3735, 0.7663], ["Se", "4c", 0.0105, 0.863, 0.734], ["Se", "4c", 0.227, 0.1411, 0.4978], ["Se", "4c", 0.2393, 0.6441, 0.9938]], "relaxed_in": "r²SCAN+rVV10", "starting_structure": "a calculated one from the Materials Project"}, "values": {"mean_charges_e": {"Ag": 0.31, "In": 1.16, "Al": 2.21, "Se": -1.29}, "charges_of_unlike_sites_e": {"Se1": -1.23, "Se2": -1.35, "Se3": -1.23, "Se4": -1.34}, "mean_basin_volumes_Å3": {"Ag": 22.7, "In": 20.6, "Al": 6.4, "Se": 35.6}}, "ground_state": {"method": "r²SCAN+rVV10", "program": "our DFT code", "energy_above_hull_meV_per_atom": 1, "magnetic_order": "none"}, "run_times": {"this_property": ["Our DFT code, r²SCAN+rVV10 single point with Bader charges (14 atoms, 128 k-points): 25 s on 16 vCPUs (AMD EPYC)."]}}